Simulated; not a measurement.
{"formula": "LaMnN3", "space_group": "C2/m", "property": "orbital make-up of the electronic states", "method": {"name": "r²SCAN, with Löwdin's projections of the states", "program": "our DFT code", "known_error": "In our tests on 61 crystals, our DFT code and VASP agreed within 0.05 eV on a centre and 1 point on a share nine times in ten, but another choice of orbitals often changes a share by 10 to 60% of itself, and typically moves a centre by 0.1 eV, or by 0.3 for an early metal's d and 0.7 for a metal's p."}, "notes": ["Our DFT code projects the states on free atoms' orbitals, made orthogonal by Löwdin's method, and our own script averages over energy, so counts and shares are approximate.", "A shell's centre is the mean energy of the middle 80% of its filled states, over all its element's atoms, and its marks are the means around their 10% and 90% points. Its count includes its share of the bonds, so a formally empty shell has one too.", "What a shell has below the lowest energy that is counted, as in the 2s bands of N, O and F, is left out, so its count can be short.", "Energies are from the valence-band top, and states are counted down to −12 eV. A shell may have gaps between its marks, so its centre is a mean and needn't be a level. Weight in a distant band can pull a mark far out, and the centre too.", "The shares of the highest filled and the lowest empty state are means over any states that are degenerate with them. Those within 0.3 eV can differ, since a flatter band nearby can outweigh that state.", "The rest of the states lies in shells that aren't named, such as most elements' outer s, or in no orbital, as between the atoms. Most metals' empty p shells aren't projected on, so their neighbours' counts and shares take in part of that weight.", "The d shell of La is wide enough to take in part of the neighbours' states, so its weight in the filled states can be too high.", "The f shell of La is empty in the free atom, so its count is mixed in from other states, and its weight in the filled states depends much on the projection.", "r²SCAN puts the empty f levels of La too low, so their share of the lowest empty states can be too high.", "The remaining notes are on the crystal's structure and ground state.", "r²SCAN can choose the wrong magnetic order, or give one to a crystal that really has none."], "caution": "The crystal's structure or ground state is in some doubt; see the notes after the results.", "values": {"filled_shells": {"La 5d": {"electrons_per_atom": 1.5, "centre_eV": -3.18, "lower_mark_eV": -7.1, "upper_mark_eV": -0.7}, "La 4f": {"electrons_per_atom": 0.2, "centre_eV": -1.91, "lower_mark_eV": -5.2, "upper_mark_eV": -0.2}, "Mn 3d": {"electrons_per_atom": 5.4, "centre_eV": -2.38, "lower_mark_eV": -5.6, "upper_mark_eV": -0.4}, "N 2p": {"electrons_per_atom": 3.7, "centre_eV": -4.65, "lower_mark_eV": -7.9, "upper_mark_eV": -0.9}}, "shares_within_0.3_eV_of_the_valence_band_top_percent": {"Mn 3d": 47, "N 2p": 36, "La 5d": 7, "La 4f": 4, "the rest": 7}, "shares_within_0.3_eV_of_the_conduction_band_bottom_percent": {"N 2p": 54, "La 5d": 18, "Mn 3d": 13, "La 4f": 7, "the rest": 7}, "shares_of_the_highest_filled_state_percent": {"Mn 3d": 49, "N 2p": 34, "La 5d": 6, "La 4f": 3, "the rest": 9}, "shares_of_the_lowest_empty_state_percent": {"N 2p": 58, "La 5d": 19, "Mn 3d": 11, "La 4f": 6, "the rest": 6}}, "structure": {"cell": {"a": 11.066, "b": 4.191, "c": 7.062, "beta": 120.02}, "sites": [["La", "4i", 0.2257, 0, 0.2573], ["Mn", "4i", 0.0419, 0, 0.6941], ["N", "4i", 0.1511, 0, 0.5449], ["N", "8j", 0.0845, 0.3508, 0.8814]], "relaxed_in": "r²SCAN", "starting_structure": "a calculated one from the Materials Project"}, "ground_state": {"method": "r²SCAN", "program": "our DFT code", "energy_above_hull_meV_per_atom": 84, "magnetic_order": "antiferromagnetic"}, "notes_on_the_results": {"notes": ["The remaining notes are on the crystal's structure and ground state.", "Without a U, the gap in r²SCAN of a compound with moments on an open d shell can be several times too narrow."]}, "run_times": {"this_property": ["Our DFT code, r²SCAN single point with density of states (10 atoms, 7×7×7 k-mesh, 16×16×16 k-mesh for the density of states, spin-polarised): 2.0 min on 16 vCPUs (AMD EPYC)."]}}